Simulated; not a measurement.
{"material": "amorphous GaScO₃ on 4H-SiC", "family": "amorphous insulators on GaN and silicon carbide", "design": {"channel": "4H-SiC", "host": "Ga", "guest": "Sc", "share": 0.5, "nitrogen": 0}, "what": "one periodic stack of amorphous GaScO₃ and 4H-SiC(0001), with two interfaces", "formula": "Ga21Sc21C120H24O75Si120", "method": "Quenched from the melt with the learned potential PET-MAD, and partly relaxed in r²SCAN with the channel's inner planes held. The barriers use this stack's line-up, HSE06 edges for the channel, and dielectric-dependent PBE0 edges for the vibrating glass. The channel is two mirrored halves, whose backs are capped with hydrogen and face each other across a gap.", "check_against_measurements": {"summary": "Barriers for holes were compared with 18 photoemission values from three groups, mostly of simple oxides on GaN. A change of insulator within one group's values was 0.63 eV off, against 1.03 eV for predicting no change, but among the metal oxides alone it was hardly better than predicting no change. Barriers for electrons failed the same check (1.6 eV off, no better than no change), and oxynitrides, the interface's own dipole and the other properties are unchecked.", "properties": {"barrier for holes": {"bar": "missed, with an error in a change of 0.63 eV, where 0.5 was allowed and predicting no change gives 1.03", "least_change_taken_as_resolved": "0.65 eV"}}, "failed": {"barrier for electrons": "an error in a change of 1.63 eV, against a bar of 0.50 and 1.60 for predicting no change"}}, "known_limit": "Against 12 measured cases on GaN and SiC, ten of this method's conduction edges were within about 0.8 eV, as often high as low. MgO's was about 3 eV too low, and that of an oxide of Al and Ti 1.5 eV too high. So a change in the barrier for electrons between insulators was no better than predicting none.", "caveats": ["By our own rule, a cell is partly crystallised if its cations' strongest Bragg peak is over half a perfect crystal's. Glassy ones have 0.15 to 0.4 of it, and some lie between.", "The hybrid's gaps of these glasses can miss those of real films by about 2 eV either way. Silica's is 9.9 eV against a measured 8.9 (Afanas'ev and Stesmans, 2000), and MgO's barriers on GaN are 2.3 eV for holes and 0.1 for electrons, against a measured 1.2 and 2.8 (Supardan and colleagues, 2019)."], "quench_ps": 14.1, "partly_crystallised": false, "strongest_bragg_peak_of_the_cations": 0.324, "barriers_ev": {"electrons": -0.465, "holes": 2.763}, "r2scan_gap_at_one_k_point_ev": 1.815, "largest_force_left_ev_angstrom": 0.044, "structure_from_learned_potential": {"lattice_angstrom": [[9.228, 5.328, 0.0], [-9.228, 5.328, 0.0], [0.0, 0.0, 45.498]], "sites_fractional": [["Si", 0.0014, 0.5023, 0.6037], ["Si", 0.1688, 0.831, 0.6023], ["Si", 0.0077, 0.0058, 0.6026], ["Si", 0.172, 0.3351, 0.6038], ["Si", 0.3395, 0.6689, 0.602], ["Si", 0.3338, 0.1671, 0.6027], ["Si", 0.5029, 0.5017, 0.6036], ["Si", 0.6689, 0.8355, 0.6016], ["Si", 0.5028, 0.0042, 0.6016], ["Si", 0.6726, 0.3393, 0.6039], ["Si", 0.8363, 0.6696, 0.6034], ["Si", 0.8361, 0.1698, 0.6025], ["C", 0.1696, 0.6655, 0.5887], ["C", 0.3346, 0.001, 0.5884], ["C", 0.171, 0.1702, 0.5881], ["C", 0.3368, 0.5015, 0.5888], ["C", 0.5032, 0.837, 0.5882], ["C", 0.503, 0.3342, 0.5898], ["C", 0.669, 0.6686, 0.5889], ["C", 0.8373, 0.0026, 0.5889], ["C", 0.6701, 0.1711, 0.5888], ["C", 0.8365, 0.503, 0.5888], ["C", 0.0035, 0.836, 0.5892], ["C", 0.0037, 0.3359, 0.5898], ["Si", 0.1668, 0.666, 0.5472], ["Si", 0.3332, 0.0002, 0.5471], ["Si", 0.1674, 0.1674, 0.5471], ["Si", 0.3337, 0.4999, 0.5474], ["Si", 0.5003, 0.8338, 0.5468], ["Si", 0.5006, 0.3335, 0.5477], ["Si", 0.6669, 0.6667, 0.5474], ["Si", 0.8341, 0.0005, 0.5472], ["Si", 0.6673, 0.1679, 0.5472], ["Si", 0.8337, 0.5003, 0.5474], ["Si", 0.0004, 0.8337, 0.5475], ["Si", 0.0008, 0.334, 0.5477], ["C", 0.1667, 0.5, 0.5333], ["C", 0.3333, 0.8333, 0.5333], ["C", 0.1667, 1.0, 0.5333], ["C", 0.3333, 0.3333, 0.5333], ["C", 0.5, 0.6667, 0.5333], ["C", 0.5, 0.1667, 0.5333], ["C", 0.6667, 0.5, 0.5333], ["C", 0.8333, 0.8333, 0.5333], ["C", 0.6667, 1.0, 0.5333], ["C", 0.8333, 0.3333, 0.5333], ["C", 0.0, 0.6667, 0.5333], ["C", 0.0, 0.1667, 0.5333], ["Si", 0.1667, 0.5, 0.4916], ["Si", 0.3333, 0.8333, 0.4916], ["Si", 0.1667, 1.0, 0.4916], ["Si", 0.3333, 0.3333, 0.4916], ["Si", 0.5, 0.6667, 0.4916], ["Si", 0.5, 0.1667, 0.4916], ["Si", 0.6667, 0.5, 0.4916], ["Si", 0.8333, 0.8333, 0.4916], ["Si", 0.6667, 1.0, 0.4916], ["Si", 0.8333, 0.3333, 0.4916], ["Si", 0.0, 0.6667, 0.4916], ["Si", 0.0, 0.1667, 0.4916], ["C", 0.1667, 0.6667, 0.4778], ["C", 0.3333, 0.0, 0.4778], ["C", 0.1667, 0.1667, 0.4778], ["C", 0.3333, 0.5, 0.4778], ["C", 0.5, 0.8333, 0.4778], ["C", 0.5, 0.3333, 0.4778], ["C", 0.6667, 0.6667, 0.4778], ["C", 0.8333, 0.0, 0.4778], ["C", 0.6667, 0.1667, 0.4778], ["C", 0.8333, 0.5, 0.4778], ["C", 0.0, 0.8333, 0.4778], ["C", 0.0, 0.3333, 0.4778], ["Si", 0.1667, 0.6667, 0.4363], ["Si", 0.3333, 0.0, 0.4363], ["Si", 0.1667, 0.1667, 0.4363], ["Si", 0.3333, 0.5, 0.4363], ["Si", 0.5, 0.8333, 0.4363], ["Si", 0.5, 0.3333, 0.4363], ["Si", 0.6667, 0.6667, 0.4363], ["Si", 0.8333, 0.0, 0.4363], ["Si", 0.6667, 0.1667, 0.4363], ["Si", 0.8333, 0.5, 0.4363], ["Si", 0.0, 0.8333, 0.4363], ["Si", 0.0, 0.3333, 0.4363], ["C", 1.0, 0.5, 0.4226], ["C", 0.1667, 0.8333, 0.4226], ["C", 0.0, 0.0, 0.4226], ["C", 0.1667, 0.3333, 0.4226], ["C", 0.3333, 0.6667, 0.4226], ["C", 0.3333, 0.1667, 0.4226], ["C", 0.5, 0.5, 0.4226], ["C", 0.6667, 0.8333, 0.4226], ["C", 0.5, 1.0, 0.4226], ["C", 0.6667, 0.3333, 0.4226], ["C", 0.8333, 0.6667, 0.4226], ["C", 0.8333, 0.1667, 0.4226], ["Si", 1.0, 0.5, 0.381], ["Si", 0.1667, 0.8333, 0.381], ["Si", 0.0, 0.0, 0.381], ["Si", 0.1667, 0.3333, 0.381], ["Si", 0.3333, 0.6667, 0.381], ["Si", 0.3333, 0.1667, 0.381], ["Si", 0.5, 0.5, 0.381], ["Si", 0.6667, 0.8333, 0.381], ["Si", 0.5, 1.0, 0.381], ["Si", 0.6667, 0.3333, 0.381], ["Si", 0.8333, 0.6667, 0.381], ["Si", 0.8333, 0.1667, 0.381], ["C", 0.1667, 0.6667, 0.3671], ["C", 0.3333, 0.0, 0.3671], ["C", 0.1667, 0.1667, 0.3671], ["C", 0.3333, 0.5, 0.3671], ["C", 0.5, 0.8333, 0.3671], ["C", 0.5, 0.3333, 0.3671], ["C", 0.6667, 0.6667, 0.3671], ["C", 0.8333, 0.0, 0.3671], ["C", 0.6667, 0.1667, 0.3671], ["C", 0.8333, 0.5, 0.3671], ["C", 0.0, 0.8333, 0.3671], ["C", 0.0, 0.3333, 0.3671], ["H", 0.1667, 0.6667, 0.3436], ["H", 0.3333, 0.0, 0.3436], ["H", 0.1667, 0.1667, 0.3436], ["H", 0.3333, 0.5, 0.3436], ["H", 0.5, 0.8333, 0.3436], ["H", 0.5, 0.3333, 0.3436], ["H", 0.6667, 0.6667, 0.3436], ["H", 0.8333, 0.0, 0.3436], ["H", 0.6667, 0.1667, 0.3436], ["H", 0.8333, 0.5, 0.3436], ["H", 0.0, 0.8333, 0.3436], ["H", 0.0, 0.3333, 0.3436], ["Si", 0.994, 0.5012, 1.0], ["Si", 0.162, 0.8363, 0.001], ["Si", 0.9984, 0.0034, 0.9991], ["Si", 0.162, 0.335, 0.0007], ["Si", 0.3277, 0.6673, 0.0001], ["Si", 0.3294, 0.1687, 0.0007], ["Si", 0.4952, 0.5064, 0.9985], ["Si", 0.6637, 0.8331, 0.9985], ["Si", 0.4963, 0.0018, 0.0015], ["Si", 0.6631, 0.3339, 0.999], ["Si", 0.8274, 0.6688, 0.9997], ["Si", 0.8265, 0.1687, 0.9991], ["C", 0.1615, 0.6682, 0.0138], ["C", 0.3294, 0.0016, 0.0146], ["C", 0.1635, 0.1691, 0.0141], ["C", 0.3287, 0.5012, 0.0139], ["C", 0.4969, 0.8338, 0.0133], ["C", 0.4976, 0.3375, 0.0124], ["C", 0.6627, 0.6677, 0.0138], ["C", 0.8304, 0.0027, 0.0124], ["C", 0.663, 0.1688, 0.0142], ["C", 0.8284, 0.5015, 0.0133], ["C", 0.9949, 0.8349, 0.0136], ["C", 0.9949, 0.3343, 0.0135], ["Si", 0.1658, 0.6668, 0.0553], ["Si", 0.3327, 0.0002, 0.0557], ["Si", 0.166, 0.167, 0.0554], ["Si", 0.3329, 0.5002, 0.0553], ["Si", 0.4997, 0.8331, 0.055], ["Si", 0.5, 0.3346, 0.0547], ["Si", 0.6659, 0.6667, 0.0551], ["Si", 0.8328, 0.0005, 0.0546], ["Si", 0.6664, 0.1673, 0.0554], ["Si", 0.8323, 0.5003, 0.055], ["Si", 0.9988, 0.8335, 0.0552], ["Si", 0.999, 0.3333, 0.0552], ["C", 0.1667, 0.5, 0.0691], ["C", 0.3333, 0.8333, 0.0691], ["C", 0.1667, 1.0, 0.0691], ["C", 0.3333, 0.3333, 0.0691], ["C", 0.5, 0.6667, 0.0691], ["C", 0.5, 0.1667, 0.0691], ["C", 0.6667, 0.5, 0.0691], ["C", 0.8333, 0.8333, 0.0691], ["C", 0.6667, 1.0, 0.0691], ["C", 0.8333, 0.3333, 0.0691], ["C", 0.0, 0.6667, 0.0691], ["C", 0.0, 0.1667, 0.0691], ["Si", 0.1667, 0.5, 0.1107], ["Si", 0.3333, 0.8333, 0.1107], ["Si", 0.1667, 1.0, 0.1107], ["Si", 0.3333, 0.3333, 0.1107], ["Si", 0.5, 0.6667, 0.1107], ["Si", 0.5, 0.1667, 0.1107], ["Si", 0.6667, 0.5, 0.1107], ["Si", 0.8333, 0.8333, 0.1107], ["Si", 0.6667, 1.0, 0.1107], ["Si", 0.8333, 0.3333, 0.1107], ["Si", 0.0, 0.6667, 0.1107], ["Si", 0.0, 0.1667, 0.1107], ["C", 0.1667, 0.6667, 0.1245], ["C", 0.3333, 0.0, 0.1245], ["C", 0.1667, 0.1667, 0.1245], ["C", 0.3333, 0.5, 0.1245], ["C", 0.5, 0.8333, 0.1245], ["C", 0.5, 0.3333, 0.1245], ["C", 0.6667, 0.6667, 0.1245], ["C", 0.8333, 0.0, 0.1245], ["C", 0.6667, 0.1667, 0.1245], ["C", 0.8333, 0.5, 0.1245], ["C", 0.0, 0.8333, 0.1245], ["C", 0.0, 0.3333, 0.1245], ["Si", 0.1667, 0.6667, 0.166], ["Si", 0.3333, 0.0, 0.166], ["Si", 0.1667, 0.1667, 0.166], ["Si", 0.3333, 0.5, 0.166], ["Si", 0.5, 0.8333, 0.166], ["Si", 0.5, 0.3333, 0.166], ["Si", 0.6667, 0.6667, 0.166], ["Si", 0.8333, 0.0, 0.166], ["Si", 0.6667, 0.1667, 0.166], ["Si", 0.8333, 0.5, 0.166], ["Si", 0.0, 0.8333, 0.166], ["Si", 0.0, 0.3333, 0.166], ["C", 1.0, 0.5, 0.1797], ["C", 0.1667, 0.8333, 0.1797], ["C", 0.0, 0.0, 0.1797], ["C", 0.1667, 0.3333, 0.1797], ["C", 0.3333, 0.6667, 0.1797], ["C", 0.3333, 0.1667, 0.1797], ["C", 0.5, 0.5, 0.1797], ["C", 0.6667, 0.8333, 0.1797], ["C", 0.5, 1.0, 0.1797], ["C", 0.6667, 0.3333, 0.1797], ["C", 0.8333, 0.6667, 0.1797], ["C", 0.8333, 0.1667, 0.1797], ["Si", 1.0, 0.5, 0.2214], ["Si", 0.1667, 0.8333, 0.2214], ["Si", 0.0, 0.0, 0.2214], ["Si", 0.1667, 0.3333, 0.2214], ["Si", 0.3333, 0.6667, 0.2214], ["Si", 0.3333, 0.1667, 0.2214], ["Si", 0.5, 0.5, 0.2214], ["Si", 0.6667, 0.8333, 0.2214], ["Si", 0.5, 1.0, 0.2214], ["Si", 0.6667, 0.3333, 0.2214], ["Si", 0.8333, 0.6667, 0.2214], ["Si", 0.8333, 0.1667, 0.2214], ["C", 0.1667, 0.6667, 0.2352], ["C", 0.3333, 0.0, 0.2352], ["C", 0.1667, 0.1667, 0.2352], ["C", 0.3333, 0.5, 0.2352], ["C", 0.5, 0.8333, 0.2352], ["C", 0.5, 0.3333, 0.2352], ["C", 0.6667, 0.6667, 0.2352], ["C", 0.8333, 0.0, 0.2352], ["C", 0.6667, 0.1667, 0.2352], ["C", 0.8333, 0.5, 0.2352], ["C", 0.0, 0.8333, 0.2352], ["C", 0.0, 0.3333, 0.2352], ["H", 0.1667, 0.6667, 0.2587], ["H", 0.3333, 0.0, 0.2587], ["H", 0.1667, 0.1667, 0.2587], ["H", 0.3333, 0.5, 0.2587], ["H", 0.5, 0.8333, 0.2587], ["H", 0.5, 0.3333, 0.2587], ["H", 0.6667, 0.6667, 0.2587], ["H", 0.8333, 0.0, 0.2587], ["H", 0.6667, 0.1667, 0.2587], ["H", 0.8333, 0.5, 0.2587], ["H", 0.0, 0.8333, 0.2587], ["H", 0.0, 0.3333, 0.2587], ["O", 0.3063, 0.8173, 0.8044], ["O", 0.8245, 0.3271, 0.6978], ["Ga", 0.5112, 0.7985, 0.6642], ["O", 0.9755, 0.6657, 0.9175], ["Sc", 0.9835, 0.8462, 0.933], ["O", 0.4924, 0.1207, 0.6905], ["O", 0.5379, 0.4301, 0.809], ["Ga", 0.022, 0.9916, 0.7124], ["O", 0.6891, 0.3462, 0.6404], ["O", 0.5326, 0.6737, 0.6915], ["Sc", 0.7854, 0.5036, 0.9325], ["O", 0.362, 0.8206, 0.6851], ["O", 0.3188, 0.368, 0.9152], ["O", 0.8627, 0.872, 0.6903], ["Sc", 0.1766, 0.1817, 0.9349], ["O", 0.502, 0.8725, 0.7585], ["O", 0.7817, 0.7367, 0.7966], ["Sc", 0.3818, 0.1695, 0.7182], ["O", 0.9874, 0.4995, 0.9637], ["Ga", 0.3241, 0.719, 0.7712], ["Ga", 0.0053, 0.5232, 0.782], ["O", 0.3099, 0.9329, 0.7355], ["O", 0.7941, 0.1488, 0.8589], ["Sc", 0.7646, 0.5483, 0.8044], ["Sc", 0.4485, 0.0345, 0.7744], ["O", 0.1608, 0.5073, 0.9184], ["Ga", 0.184, 0.1108, 0.7766], ["O", 0.3204, 0.159, 0.9647], ["O", 0.0436, 0.6665, 0.6919], ["Sc", 0.8517, 0.5431, 0.6684], ["O", 0.3122, 0.853, 0.9181], ["O", 0.8228, 0.671, 0.9631], ["O", 0.0604, 0.4114, 0.8003], ["O", 0.6602, 0.9883, 0.6856], ["Ga", 0.995, 0.2352, 0.781], ["O", 0.6699, 0.3307, 0.9626], ["O", 0.1643, 0.844, 0.9646], ["Ga", 0.1989, 0.2054, 0.6643], ["O", 0.4176, 0.2493, 0.8659], ["O", 0.7348, 0.7995, 0.7457], ["Sc", 0.8456, 0.0043, 0.6616], ["O", 0.1663, 0.4819, 0.6957], ["O", 0.6643, 0.8265, 0.9633], ["O", 0.822, 0.073, 0.7925], ["Ga", 0.3302, 0.5233, 0.9382], ["O", 0.9993, 0.1748, 0.9137], ["Ga", 0.7883, 0.3075, 0.8714], ["O", 0.1575, 0.334, 0.9641], ["O", 0.5027, 0.0131, 0.6379], ["Sc", 0.5288, 0.267, 0.8313], ["O", 0.1814, 0.3327, 0.6394], ["Sc", 0.9912, 0.3349, 0.9357], ["Sc", 0.6425, 0.8167, 0.7825], ["Ga", 0.3367, 0.0129, 0.9433], ["O", 0.6135, 0.8684, 0.8247], ["O", 0.6862, 0.5408, 0.6963], ["O", 0.505, 0.5013, 0.6387], ["Sc", 0.4142, 0.746, 0.8376], ["O", 0.368, 0.1717, 0.7652], ["O", 0.4939, 0.0144, 0.9656], ["Ga", 0.5047, 0.4916, 0.6778], ["O", 0.4177, 0.6341, 0.7901], ["O", 0.4881, 0.1354, 0.9159], ["O", 0.3187, 0.1528, 0.6391], ["Ga", 0.6443, 0.1548, 0.939], ["O", 0.7343, 0.396, 0.8449], ["O", 0.8115, 0.333, 0.9107], ["O", 0.4808, 0.6776, 0.9131], ["O", 0.5964, 0.1537, 0.7437], ["Ga", 0.0083, 0.3193, 0.7048], ["O", 0.9437, 0.2886, 0.7447], ["Ga", 0.9181, 0.8515, 0.7674], ["O", 0.8156, 0.8435, 0.9116], ["Sc", 0.1483, 0.6697, 0.9362], ["O", 0.6673, 0.844, 0.638], ["O", 0.1809, 0.0106, 0.9154], ["O", 0.1949, 0.9243, 0.8508], ["Sc", 0.6743, 0.1788, 0.6647], ["O", 0.4334, 0.8795, 0.8683], ["Ga", 0.4759, 0.8482, 0.9063], ["O", 0.9929, 0.8143, 0.7345], ["Ga", 0.6475, 0.6973, 0.934], ["O", 0.178, 0.822, 0.638], ["Ga", 0.1309, 0.7671, 0.7254], ["O", 0.8264, 0.1646, 0.6389], ["O", 0.0005, 0.5103, 0.64], ["Ga", 0.7131, 0.7209, 0.7088], ["O", 0.0138, 0.0083, 0.9633], ["Sc", 0.5066, 0.9584, 0.7155], ["O", 0.5662, 0.1174, 0.8121], ["O", 0.0905, 0.9271, 0.7917], ["Ga", 0.7785, 0.3084, 0.7389], ["Ga", 0.7068, 0.0693, 0.823], ["O", 0.4882, 0.5273, 0.9629], ["O", 0.3925, 0.5427, 0.8495], ["Sc", 0.8249, 0.0222, 0.8963], ["Sc", 0.3262, 0.0138, 0.8826], ["O", 0.3605, 0.3196, 0.6927], ["O", 0.1761, 0.2544, 0.7961], ["O", 0.6409, 0.5378, 0.9113], ["O", 0.0254, 0.0627, 0.7515], ["Sc", 0.179, 0.6215, 0.6676], ["O", 0.1979, 0.043, 0.6934], ["O", 0.3109, 0.657, 0.9644], ["O", 0.6548, 0.0064, 0.9156], ["O", 0.8376, 0.6651, 0.6388], ["Sc", 0.4591, 0.446, 0.8844], ["Sc", 0.3543, 0.4453, 0.8107], ["O", 0.0243, 0.1611, 0.6906], ["O", 0.8142, 0.4495, 0.7682], ["O", 0.9844, 0.6406, 0.8104], ["O", 0.8171, 0.1826, 0.9629], ["Sc", 0.3184, 0.9811, 0.6623], ["Ga", 0.1384, 0.8244, 0.8178], ["O", 0.3544, 0.676, 0.6382], ["O", 0.0167, 0.0255, 0.6385], ["O", 0.1455, 0.6427, 0.7541]]}, "structure_after_r2scan": {"lattice_angstrom": [[9.228, 5.328, 0.0], [-9.228, 5.328, 0.0], [0.0, 0.0, 45.498]], "sites_fractional": [["Si", 0.0019, 0.4999, 0.6032], ["Si", 0.1686, 0.8286, 0.6021], ["Si", 0.0073, 0.0031, 0.6022], ["Si", 0.1716, 0.3328, 0.6033], ["Si", 0.3395, 0.6663, 0.6015], ["Si", 0.3333, 0.1644, 0.6025], ["Si", 0.5025, 0.4989, 0.6033], ["Si", 0.6687, 0.8325, 0.6012], ["Si", 0.5027, 0.0019, 0.6014], ["Si", 0.6726, 0.3366, 0.6037], ["Si", 0.8362, 0.6671, 0.6031], ["Si", 0.8361, 0.1669, 0.6024], ["C", 0.1698, 0.6636, 0.5886], ["C", 0.3345, 0.9988, 0.5885], ["C", 0.1708, 0.168, 0.588], ["C", 0.3366, 0.4992, 0.5886], ["C", 0.5033, 0.8351, 0.5882], ["C", 0.5028, 0.3317, 0.5899], ["C", 0.6687, 0.6659, 0.5889], ["C", 0.837, 0.0001, 0.5888], ["C", 0.6702, 0.1688, 0.5889], ["C", 0.8365, 0.5009, 0.5888], ["C", 0.0033, 0.8337, 0.5892], ["C", 0.0033, 0.3335, 0.5897], ["Si", 0.1668, 0.6656, 0.5471], ["Si", 0.3332, 0.9999, 0.547], ["Si", 0.1675, 0.167, 0.5469], ["Si", 0.3337, 0.4994, 0.5472], ["Si", 0.5003, 0.8336, 0.5468], ["Si", 0.5005, 0.3329, 0.5477], ["Si", 0.6669, 0.6662, 0.5473], ["Si", 0.8341, 0.0, 0.5471], ["Si", 0.6674, 0.1675, 0.5472], ["Si", 0.8337, 0.4999, 0.5473], ["Si", 0.0004, 0.8333, 0.5474], ["Si", 0.0006, 0.3335, 0.5476], ["C", 0.1667, 0.5, 0.5333], ["C", 0.3333, 0.8333, 0.5333], ["C", 0.1667, 1.0, 0.5333], ["C", 0.3333, 0.3333, 0.5333], ["C", 0.5, 0.6667, 0.5333], ["C", 0.5, 0.1667, 0.5333], ["C", 0.6667, 0.5, 0.5333], ["C", 0.8333, 0.8333, 0.5333], ["C", 0.6667, 1.0, 0.5333], ["C", 0.8333, 0.3333, 0.5333], ["C", 0.0, 0.6667, 0.5333], ["C", 0.0, 0.1667, 0.5333], ["Si", 0.1667, 0.5, 0.4916], ["Si", 0.3333, 0.8333, 0.4916], ["Si", 0.1667, 1.0, 0.4916], ["Si", 0.3333, 0.3333, 0.4916], ["Si", 0.5, 0.6667, 0.4916], ["Si", 0.5, 0.1667, 0.4916], ["Si", 0.6667, 0.5, 0.4916], ["Si", 0.8333, 0.8333, 0.4916], ["Si", 0.6667, 1.0, 0.4916], ["Si", 0.8333, 0.3333, 0.4916], ["Si", 0.0, 0.6667, 0.4916], ["Si", 0.0, 0.1667, 0.4916], ["C", 0.1667, 0.6667, 0.4778], ["C", 0.3333, 0.0, 0.4778], ["C", 0.1667, 0.1667, 0.4778], ["C", 0.3333, 0.5, 0.4778], ["C", 0.5, 0.8333, 0.4778], ["C", 0.5, 0.3333, 0.4778], ["C", 0.6667, 0.6667, 0.4778], ["C", 0.8333, 0.0, 0.4778], ["C", 0.6667, 0.1667, 0.4778], ["C", 0.8333, 0.5, 0.4778], ["C", 0.0, 0.8333, 0.4778], ["C", 0.0, 0.3333, 0.4778], ["Si", 0.1667, 0.6667, 0.4363], ["Si", 0.3333, 0.0, 0.4363], ["Si", 0.1667, 0.1667, 0.4363], ["Si", 0.3333, 0.5, 0.4363], ["Si", 0.5, 0.8333, 0.4363], ["Si", 0.5, 0.3333, 0.4363], ["Si", 0.6667, 0.6667, 0.4363], ["Si", 0.8333, 0.0, 0.4363], ["Si", 0.6667, 0.1667, 0.4363], ["Si", 0.8333, 0.5, 0.4363], ["Si", 0.0, 0.8333, 0.4363], ["Si", 0.0, 0.3333, 0.4363], ["C", 1.0, 0.5, 0.4226], ["C", 0.1667, 0.8333, 0.4226], ["C", 0.0, 0.0, 0.4226], ["C", 0.1667, 0.3333, 0.4226], ["C", 0.3333, 0.6667, 0.4226], ["C", 0.3333, 0.1667, 0.4226], ["C", 0.5, 0.5, 0.4226], ["C", 0.6667, 0.8333, 0.4226], ["C", 0.5, 1.0, 0.4226], ["C", 0.6667, 0.3333, 0.4226], ["C", 0.8333, 0.6667, 0.4226], ["C", 0.8333, 0.1667, 0.4226], ["Si", 1.0, 0.5, 0.381], ["Si", 0.1667, 0.8333, 0.381], ["Si", 0.0, 0.0, 0.381], ["Si", 0.1667, 0.3333, 0.381], ["Si", 0.3333, 0.6667, 0.381], ["Si", 0.3333, 0.1667, 0.381], ["Si", 0.5, 0.5, 0.381], ["Si", 0.6667, 0.8333, 0.381], ["Si", 0.5, 1.0, 0.381], ["Si", 0.6667, 0.3333, 0.381], ["Si", 0.8333, 0.6667, 0.381], ["Si", 0.8333, 0.1667, 0.381], ["C", 0.1667, 0.6667, 0.3671], ["C", 0.3333, 0.0, 0.3671], ["C", 0.1667, 0.1667, 0.3671], ["C", 0.3333, 0.5, 0.3671], ["C", 0.5, 0.8333, 0.3671], ["C", 0.5, 0.3333, 0.3671], ["C", 0.6667, 0.6667, 0.3671], ["C", 0.8333, 0.0, 0.3671], ["C", 0.6667, 0.1667, 0.3671], ["C", 0.8333, 0.5, 0.3671], ["C", 0.0, 0.8333, 0.3671], ["C", 0.0, 0.3333, 0.3671], ["H", 0.1667, 0.6667, 0.3436], ["H", 0.3333, 0.0, 0.3436], ["H", 0.1667, 0.1667, 0.3436], ["H", 0.3333, 0.5, 0.3436], ["H", 0.5, 0.8333, 0.3436], ["H", 0.5, 0.3333, 0.3436], ["H", 0.6667, 0.6667, 0.3436], ["H", 0.8333, 0.0, 0.3436], ["H", 0.6667, 0.1667, 0.3436], ["H", 0.8333, 0.5, 0.3436], ["H", 0.0, 0.8333, 0.3436], ["H", 0.0, 0.3333, 0.3436], ["Si", 0.9946, 0.499, 0.9999], ["Si", 0.1629, 0.834, 0.001], ["Si", 0.9987, 0.001, 0.9991], ["Si", 0.1633, 0.3329, 0.0007], ["Si", 0.3287, 0.6651, 0.0001], ["Si", 0.3303, 0.1664, 0.0006], ["Si", 0.496, 0.504, 0.9988], ["Si", 0.6643, 0.8312, 0.9985], ["Si", 0.4969, 0.9993, 0.0017], ["Si", 0.6635, 0.3313, 0.999], ["Si", 0.8275, 0.6662, 0.9998], ["Si", 0.827, 0.1662, 0.9993], ["C", 0.1623, 0.6662, 0.0136], ["C", 0.3301, 0.9997, 0.0145], ["C", 0.1643, 0.167, 0.0139], ["C", 0.3295, 0.4993, 0.0139], ["C", 0.4974, 0.8319, 0.0133], ["C", 0.4981, 0.3354, 0.0123], ["C", 0.6633, 0.6659, 0.0138], ["C", 0.831, 0.0007, 0.0124], ["C", 0.6634, 0.1666, 0.0142], ["C", 0.8289, 0.4995, 0.0131], ["C", 0.9955, 0.8327, 0.0134], ["C", 0.9958, 0.3325, 0.0133], ["Si", 0.1658, 0.6664, 0.0553], ["Si", 0.3326, 0.9998, 0.0557], ["Si", 0.1661, 0.1666, 0.0553], ["Si", 0.3329, 0.4998, 0.0553], ["Si", 0.4998, 0.8327, 0.055], ["Si", 0.5, 0.3342, 0.0547], ["Si", 0.666, 0.6663, 0.0551], ["Si", 0.8329, 0.0001, 0.0546], ["Si", 0.6664, 0.1668, 0.0554], ["Si", 0.8323, 0.4998, 0.055], ["Si", 0.9988, 0.833, 0.0552], ["Si", 0.9991, 0.333, 0.0551], ["C", 0.1667, 0.5, 0.0691], ["C", 0.3333, 0.8333, 0.0691], ["C", 0.1667, 1.0, 0.0691], ["C", 0.3333, 0.3333, 0.0691], ["C", 0.5, 0.6667, 0.0691], ["C", 0.5, 0.1667, 0.0691], ["C", 0.6667, 0.5, 0.0691], ["C", 0.8333, 0.8333, 0.0691], ["C", 0.6667, 1.0, 0.0691], ["C", 0.8333, 0.3333, 0.0691], ["C", 0.0, 0.6667, 0.0691], ["C", 0.0, 0.1667, 0.0691], ["Si", 0.1667, 0.5, 0.1107], ["Si", 0.3333, 0.8333, 0.1107], ["Si", 0.1667, 1.0, 0.1107], ["Si", 0.3333, 0.3333, 0.1107], ["Si", 0.5, 0.6667, 0.1107], ["Si", 0.5, 0.1667, 0.1107], ["Si", 0.6667, 0.5, 0.1107], ["Si", 0.8333, 0.8333, 0.1107], ["Si", 0.6667, 1.0, 0.1107], ["Si", 0.8333, 0.3333, 0.1107], ["Si", 0.0, 0.6667, 0.1107], ["Si", 0.0, 0.1667, 0.1107], ["C", 0.1667, 0.6667, 0.1245], ["C", 0.3333, 0.0, 0.1245], ["C", 0.1667, 0.1667, 0.1245], ["C", 0.3333, 0.5, 0.1245], ["C", 0.5, 0.8333, 0.1245], ["C", 0.5, 0.3333, 0.1245], ["C", 0.6667, 0.6667, 0.1245], ["C", 0.8333, 0.0, 0.1245], ["C", 0.6667, 0.1667, 0.1245], ["C", 0.8333, 0.5, 0.1245], ["C", 0.0, 0.8333, 0.1245], ["C", 0.0, 0.3333, 0.1245], ["Si", 0.1667, 0.6667, 0.166], ["Si", 0.3333, 0.0, 0.166], ["Si", 0.1667, 0.1667, 0.166], ["Si", 0.3333, 0.5, 0.166], ["Si", 0.5, 0.8333, 0.166], ["Si", 0.5, 0.3333, 0.166], ["Si", 0.6667, 0.6667, 0.166], ["Si", 0.8333, 0.0, 0.166], ["Si", 0.6667, 0.1667, 0.166], ["Si", 0.8333, 0.5, 0.166], ["Si", 0.0, 0.8333, 0.166], ["Si", 0.0, 0.3333, 0.166], ["C", 1.0, 0.5, 0.1797], ["C", 0.1667, 0.8333, 0.1797], ["C", 0.0, 0.0, 0.1797], ["C", 0.1667, 0.3333, 0.1797], ["C", 0.3333, 0.6667, 0.1797], ["C", 0.3333, 0.1667, 0.1797], ["C", 0.5, 0.5, 0.1797], ["C", 0.6667, 0.8333, 0.1797], ["C", 0.5, 1.0, 0.1797], ["C", 0.6667, 0.3333, 0.1797], ["C", 0.8333, 0.6667, 0.1797], ["C", 0.8333, 0.1667, 0.1797], ["Si", 1.0, 0.5, 0.2214], ["Si", 0.1667, 0.8333, 0.2214], ["Si", 0.0, 0.0, 0.2214], ["Si", 0.1667, 0.3333, 0.2214], ["Si", 0.3333, 0.6667, 0.2214], ["Si", 0.3333, 0.1667, 0.2214], ["Si", 0.5, 0.5, 0.2214], ["Si", 0.6667, 0.8333, 0.2214], ["Si", 0.5, 1.0, 0.2214], ["Si", 0.6667, 0.3333, 0.2214], ["Si", 0.8333, 0.6667, 0.2214], ["Si", 0.8333, 0.1667, 0.2214], ["C", 0.1667, 0.6667, 0.2352], ["C", 0.3333, 0.0, 0.2352], ["C", 0.1667, 0.1667, 0.2352], ["C", 0.3333, 0.5, 0.2352], ["C", 0.5, 0.8333, 0.2352], ["C", 0.5, 0.3333, 0.2352], ["C", 0.6667, 0.6667, 0.2352], ["C", 0.8333, 0.0, 0.2352], ["C", 0.6667, 0.1667, 0.2352], ["C", 0.8333, 0.5, 0.2352], ["C", 0.0, 0.8333, 0.2352], ["C", 0.0, 0.3333, 0.2352], ["H", 0.1667, 0.6667, 0.2587], ["H", 0.3333, 0.0, 0.2587], ["H", 0.1667, 0.1667, 0.2587], ["H", 0.3333, 0.5, 0.2587], ["H", 0.5, 0.8333, 0.2587], ["H", 0.5, 0.3333, 0.2587], ["H", 0.6667, 0.6667, 0.2587], ["H", 0.8333, 0.0, 0.2587], ["H", 0.6667, 0.1667, 0.2587], ["H", 0.8333, 0.5, 0.2587], ["H", 0.0, 0.8333, 0.2587], ["H", 0.0, 0.3333, 0.2587], ["O", 0.3097, 0.799, 0.8053], ["O", 0.8286, 0.3146, 0.698], ["Ga", 0.5119, 0.7906, 0.6636], ["O", 0.9785, 0.6616, 0.9175], ["Sc", 0.9844, 0.84, 0.9336], ["O", 0.4935, 0.1116, 0.6911], ["O", 0.5432, 0.4135, 0.8088], ["Ga", 0.0245, 0.98, 0.7124], ["O", 0.6904, 0.3417, 0.6404], ["O", 0.5346, 0.667, 0.691], ["Sc", 0.7899, 0.4982, 0.9328], ["O", 0.3633, 0.8125, 0.6846], ["O", 0.3202, 0.3616, 0.9152], ["O", 0.8635, 0.8653, 0.6906], ["Sc", 0.1767, 0.176, 0.9354], ["O", 0.5031, 0.8557, 0.7586], ["O", 0.7851, 0.7198, 0.796], ["Sc", 0.3813, 0.1603, 0.718], ["O", 0.9883, 0.4967, 0.9634], ["Ga", 0.3274, 0.7026, 0.772], ["Ga", 0.0077, 0.5068, 0.7819], ["O", 0.3128, 0.9184, 0.7358], ["O", 0.797, 0.1355, 0.8591], ["Sc", 0.769, 0.5324, 0.8045], ["Sc", 0.4531, 0.0203, 0.774], ["O", 0.1627, 0.5022, 0.9182], ["Ga", 0.1878, 0.0943, 0.7773], ["O", 0.3218, 0.155, 0.9645], ["O", 0.0465, 0.656, 0.6919], ["Sc", 0.8538, 0.5389, 0.6671], ["O", 0.3148, 0.8486, 0.9179], ["O", 0.8221, 0.6663, 0.9629], ["O", 0.0511, 0.3871, 0.8007], ["O", 0.6609, 0.9804, 0.6852], ["Ga", 0.9968, 0.2157, 0.7806], ["O", 0.6712, 0.3265, 0.9626], ["O", 0.1661, 0.8402, 0.9644], ["Ga", 0.1991, 0.2022, 0.6633], ["O", 0.42, 0.2369, 0.8654], ["O", 0.7376, 0.7868, 0.7458], ["Sc", 0.8464, 0.9978, 0.6615], ["O", 0.1706, 0.4727, 0.6954], ["O", 0.6659, 0.8238, 0.9633], ["O", 0.8235, 0.0532, 0.7924], ["Ga", 0.3317, 0.5178, 0.9384], ["O", 0.0008, 0.1706, 0.9138], ["Ga", 0.7937, 0.296, 0.8716], ["O", 0.1609, 0.3314, 0.9639], ["O", 0.5031, 0.0105, 0.6378], ["Sc", 0.5337, 0.2514, 0.8314], ["O", 0.1794, 0.3297, 0.639], ["Sc", 0.993, 0.3303, 0.9363], ["Sc", 0.6459, 0.803, 0.7826], ["Ga", 0.3381, 0.0082, 0.9436], ["O", 0.6163, 0.8526, 0.8248], ["O", 0.6863, 0.5322, 0.6955], ["O", 0.5036, 0.4967, 0.6385], ["Sc", 0.4179, 0.7309, 0.8388], ["O", 0.3715, 0.1574, 0.7653], ["O", 0.4942, 0.0097, 0.9656], ["Ga", 0.5048, 0.4839, 0.6773], ["O", 0.4209, 0.6167, 0.7905], ["O", 0.4896, 0.131, 0.9161], ["O", 0.3168, 0.1469, 0.6391], ["Ga", 0.6453, 0.1499, 0.9397], ["O", 0.7387, 0.3819, 0.8445], ["O", 0.8165, 0.3283, 0.9105], ["O", 0.4833, 0.6721, 0.9136], ["O", 0.6022, 0.1377, 0.7441], ["Ga", 0.0125, 0.3103, 0.7046], ["O", 0.9484, 0.2738, 0.7445], ["Ga", 0.9218, 0.835, 0.7673], ["O", 0.8163, 0.8359, 0.9121], ["Sc", 0.1513, 0.6652, 0.9364], ["O", 0.6685, 0.8396, 0.6377], ["O", 0.1817, 0.0055, 0.9152], ["O", 0.2026, 0.9155, 0.8504], ["Sc", 0.6744, 0.1723, 0.6644], ["O", 0.4409, 0.8693, 0.8685], ["Ga", 0.4793, 0.843, 0.9071], ["O", 0.9948, 0.7993, 0.7342], ["Ga", 0.6483, 0.6894, 0.9352], ["O", 0.1776, 0.8181, 0.6379], ["Ga", 0.1348, 0.7538, 0.7255], ["O", 0.8265, 0.1583, 0.6389], ["O", 0.0017, 0.5063, 0.6396], ["Ga", 0.7142, 0.7118, 0.7085], ["O", 0.0144, 0.0045, 0.9633], ["Sc", 0.5081, 0.9459, 0.7154], ["O", 0.5709, 0.1018, 0.8119], ["O", 0.0947, 0.9099, 0.7917], ["Ga", 0.7829, 0.2936, 0.7389], ["Ga", 0.7104, 0.0529, 0.8233], ["O", 0.4904, 0.5239, 0.9628], ["O", 0.3987, 0.5276, 0.8498], ["Sc", 0.8267, 0.0148, 0.8973], ["Sc", 0.3273, 0.0087, 0.8833], ["O", 0.361, 0.3099, 0.692], ["O", 0.1816, 0.242, 0.7955], ["O", 0.6443, 0.5313, 0.9114], ["O", 0.0296, 0.0479, 0.752], ["Sc", 0.18, 0.6114, 0.6671], ["O", 0.2001, 0.0299, 0.6942], ["O", 0.3122, 0.6528, 0.9642], ["O", 0.657, 0.0042, 0.9157], ["O", 0.8379, 0.662, 0.6387], ["Sc", 0.4632, 0.4338, 0.8851], ["Sc", 0.361, 0.4295, 0.8112], ["O", 0.0296, 0.1527, 0.6905], ["O", 0.8173, 0.4357, 0.7679], ["O", 0.9892, 0.6247, 0.8106], ["O", 0.8183, 0.1789, 0.963], ["Sc", 0.3185, 0.9745, 0.662], ["Ga", 0.1424, 0.8083, 0.8183], ["O", 0.3544, 0.6718, 0.6377], ["O", 0.0163, 0.0214, 0.6382], ["O", 0.1497, 0.6276, 0.7545]]}, "definitions": "The barrier for holes is the channel's valence edge less the insulator's, and that for electrons is the insulator's conduction edge less the channel's. By our own rule, the glass's valence edge passes over one filled level for every 20 anions, which in oxides usually puts it 0.2 to 0.7 eV under the highest, and with nitrogen can put it further. Its conduction edge passes over up to as many empty levels that are spread over fewer than ten atoms.", "run_times": ["r²SCAN and HSE06 on the channel's crystal (8 atoms): 8 s on 16 vCPUs (Intel Xeon).", "melt, quench and vibrations of the glass with PET-MAD, 6 runs (115 atoms): 1,742 to 2,979 s each on 4 vCPUs (AMD EPYC, Intel Xeon).", "r²SCAN relaxation of the glass in the DFT code, 6 runs (115 atoms): 110 to 466 s each on 16 vCPUs (AMD EPYC, Intel Xeon).", "levels of the glass in the DFT code, once with HSE06 and twice with dielectric-dependent PBE0, 6 runs (115 atoms): 327 to 579 s each on 16 vCPUs (AMD EPYC).", "melt and quench of the insulator on the channel with PET-MAD, 10 runs (285 atoms): 1,479 to 2,262 s each on 16 vCPUs (AMD EPYC).", "r²SCAN relaxation of the stack in the DFT code, 10 runs (381 atoms): 180 to 506 s each on 16 vCPUs (AMD EPYC, Intel Xeon)."]}